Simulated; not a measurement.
{"formula": "Cu2PdSnSe4", "space_group": "I-42m", "property": "plasma frequency and Fermi velocity", "method": {"name": "r²SCAN", "program": "The DFT code and BoltzTraP2 26.3.1", "known_error": "In our tests on 28 metals, its plasma frequencies missed the measured ones by 13% in the median and were mostly too high, most of all in the magnets Fe and FeSn, at 1.7 and 2.6 times the measured."}, "notes": ["BoltzTraP2 interpolated the bands from 278 irreducible k-points. The sums over the Fermi surface are at 300 K, without spin–orbit coupling. The plasma frequency is Drude's, unscreened. All electrons are taken to have one mean free path λ, which isn't calculated. Correlations that make electrons heavier are left out."], "values": {"plasma_frequency_eV": 3.22, "rms_fermi_velocity_1e5_m_per_s": 3.63, "resistivity_times_mean_free_path_1e-16_ohm_m2": 18.6, "lowest_plasma_frequency_eV": 3.12, "highest_plasma_frequency_eV": 3.43, "resistivity_times_mean_free_path_along_best_axis_1e-16_ohm_m2": 17.1, "resistivity_times_mean_free_path_along_worst_axis_1e-16_ohm_m2": 19.4}, "structure": {"cell": {"a": 5.686, "c": 11.402}, "sites": [["Cu", "4d", 0, 0.5, 0.25], ["Pd", "2a", 0, 0, 0], ["Sn", "2b", 0, 0, 0.5], ["Se", "8i", 0.2396, 0.2396, 0.137]], "relaxed_in": "r²SCAN", "starting_structure": "a calculated one from the Alexandria database"}, "ground_state": {"method": "r²SCAN", "program": "dft", "energy_above_hull_meV_per_atom": 97, "magnetic_order": "none"}, "notes_on_the_results": {"notes": ["The plasma frequency is 3.12 eV in the ab plane and 3.43 along c, with a root mean square of 3.22. On their own k-mesh, these sums have 0.70 states per eV and atom at the Fermi level.", "The resistivity times λ is 19.4 × 10⁻¹⁶ Ω m² in the ab plane and 17.1 along c, with a harmonic mean of 18.6."]}, "run_times": {"this_property": ["r²SCAN single point with band energies, 2 runs (8 atoms, 245 k-points): 38 s (bands at 46 k-points) and 52 s (bands at 105 k-points) on 4 vCPUs (Intel Xeon).", "r²SCAN single point with band energies, 3 runs (8 atoms, 245 k-points): from 14 s (bands at 320 k-points) to 16 s (bands at 278 k-points) on 16 vCPUs (AMD EPYC), summing to 45 s.", "BoltzTraP2, band interpolation and Boltzmann transport, 3 runs (8 atoms, 3 bands): from 3 s (46 irreducible k-points) to 4 s (105 irreducible k-points) on 4 vCPUs (AMD EPYC), summing to 10 s.", "Together these used 19 vCPU-minutes."]}}